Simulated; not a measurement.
{"formula": "LaYMg3", "space_group": "Imma", "property": "Bader charges", "method": {"name": "r²SCAN, with Bader's analysis of the density", "program": "our DFT code", "known_error": "In our tests on over 100 crystals, our DFT code's and VASP's mean charges of an element differed by 0.01 e in the median, and by about 0.3 e at most, in perchlorates, where our DFT code's match a calculation with all the electrons."}, "notes": ["Sites are numbered by element in the order of the structure's list, and are given only where an element's atoms differ by 0.05 e or more.", "A Bader charge is not an oxidation state: in a salt it's usually smaller, and in an alloy it also counts how the atoms share the space.", "Our own script averages the atoms' charges, and gives any maximum of the density on a bond between two like atoms of a non-metal or metalloid to those atoms.", "Electrons between the atoms, as in an electride, count as an atom's unless the density has a maximum there."], "caution": "The crystal's structure or ground state is in some doubt; see the notes after the results.", "structure": {"cell": {"a": 5.322, "b": 19.504, "c": 10.839}, "sites": [["La", "8h", 0, 0.0476, 0.1183], ["Y", "4e", 0, 0.25, 0.1166], ["Y", "4e", 0, 0.25, 0.618], ["Mg", "8h", 0, 0.0653, 0.5999], ["Mg", "8h", 0, 0.1433, 0.8596], ["Mg", "8h", 0, 0.1566, 0.3672]], "relaxed_in": "r²SCAN", "starting_structure": "a calculated one from the Alexandria database"}, "values": {"mean_charges_e": {"La": 0.27, "Y": 0.94, "Mg": -0.41}, "charges_of_unlike_sites_e": {"Mg1": -0.25, "Mg2": -0.24, "Mg3": -0.73}, "mean_basin_volumes_Å3": {"La": 34.5, "Y": 24.6, "Mg": 27.2}}, "ground_state": {"method": "r²SCAN", "program": "our DFT code", "energy_above_hull_meV_per_atom": 66, "magnetic_order": "ferromagnetic", "kind_of_order_is_decided_in_this_method": false}, "notes_on_the_results": {"notes": ["The remaining notes are on the crystal's structure and ground state.", "The magnetic order is undecided, since the lowest states are too close to rank with confidence. DFT often gives a metal weak moments that the real one lacks, so this one's may not be real."]}, "run_times": {"this_property": ["Our DFT code, r²SCAN single point with Bader charges, 2 runs (20 atoms, 192 k-points, spin-polarised): 2.0 to 3.5 min each on 16 vCPUs (Intel Xeon)."]}}